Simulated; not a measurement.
{"formula": "CuZn2TeO6", "space_group": "P2_1/c", "property": "magnetic ground state among collinear orders", "method": {"name": "r²SCAN", "program": "dft", "known_error": "On insulators without a U in our tests, it told rightly whether a magnet has a net moment or is an antiferromagnet in 124 of 135, missed measured ordered moments by 0.4 μB on average, and gave an order to 9 of 22 that really have none. Its competing phases and elements may have used one too. Put on one zero, their energies agreed within 0.13 meV per atom in nine of ten, but about one magnetic run in fifty ended in another state."}, "notes": ["The moments are spins alone, and a site's is that within a sphere whose radius is about 0.4 of its atom's shortest bond.", "A label such as O2 counts that element's sites, in the structure's order.", "The values with spin–orbit coupling rest on a further run, with no atom moved and the spins started along c. All the others leave it out."], "caution": "Some of these results are doubtful; see the notes after them.", "values": {"magnetic_order": "antiferromagnetic", "kind_of_order_is_decided_in_this_method": true, "net_moment_μB_per_formula_unit": 0.0, "site_moments_μB": {"Cu": [0.66, -0.66], "O2": [0.05, -0.05], "O3": [0.07, -0.07]}, "with_spin_orbit": {"sizes_of_spin_moments_μB": {"Cu": 0.66}}, "without_it_on_the_same_k_points": {"sizes_of_spin_moments_μB": {"Cu": 0.66}}, "list_of_orders": [{"order": "the ground state's order (spins opposed in none of the Cu–Cu pairs at 4.96 Å, all at 5.07 Å and half at 5.53 Å)", "energy_meV_per_magnetic_atom": -4.7}, {"order": "spins opposed in all of the Cu–Cu pairs at 4.96 Å, all at 5.07 Å and half at 5.53 Å", "energy_meV_per_magnetic_atom": -4.2}, {"order": "parallel spins", "energy_meV_per_magnetic_atom": 0}, {"order": "spins opposed in none of the Cu–Cu pairs at 4.96 Å, none at 5.07 Å and half at 5.53 Å", "energy_meV_per_magnetic_atom": 0.3}]}, "structure": {"cell": {"a": 4.964, "b": 5.069, "c": 9.835, "beta": 120.05}, "sites": [["Cu", "2a", 0, 0, 0], ["Zn", "4e", 0.252, 0.0357, 0.7349], ["Te", "2d", 0.5, 0, 0.5], ["O", "4e", 0.1561, 0.1138, 0.3031], ["O", "4e", 0.2362, 0.6925, 0.0542], ["O", "4e", 0.4185, 0.2059, 0.1053]], "relaxed_in": "r²SCAN", "starting_structure": "a calculated one from the Alexandria database"}, "ground_state": {"method": "r²SCAN", "program": "dft", "energy_above_hull_meV_per_atom": 33}, "notes_on_the_results": {"notes": ["By their coarse meshes of k-points, the list's energies can be several meV off.", "Spins are parallel out to 4.96 Å, and opposed in all of the Cu–Cu pairs at 5.07 Å and in half at 5.53 Å. The spins form (010) layers 2.5 Å apart, two up and two down.", "This is the lowest state found from nine collinear starts. The list's distances and energies, per Cu, are from rougher runs with fewer k-points, on the structure relaxed from parallel spins. With the full k-points, and relaxed only where that promised a gain, this state lies 4.7 meV per Cu below parallel spins. Relaxing this order promised next to no gain, so its structure is the one to which the parallel start relaxed. The list leaves out further states, from +0.5 up.", "Without a U, the gap in r²SCAN of a compound with moments on an open d shell can be several times too narrow."]}}